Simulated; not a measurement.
{"formula": "Nb2B3", "space_group": "Cmcm", "property": "shifts of the vibrations at Γ with pressure", "method": {"name": "harmonic modes at Γ, from force constants by perturbation theory in r²SCAN, in cells with 2% less and more volume, with the shape and atoms relaxed", "program": "The DFT code, with our own scripts for the modes and their slopes", "known_error": "In our only test on a metal, Sb, the slope was nearly twice the measured one, while in 14 insulators without moments, half of 62 measured slopes, all under 10 cm⁻¹ per GPa, were met within 0.4."}, "notes": ["A Grüneisen parameter is −d ln ν/d ln V, and a slope is that times the frequency over the bulk modulus, both at zero pressure and 0 K.", "In our tests, two codes' Grüneisen parameters differed by up to 0.15 for lines above 170 cm⁻¹, and mostly by up to 0.4 for those from 90 to 150, and none under 90 was compared. For a line near 90 cm⁻¹ that pressure softens fast, they were −5.9 and −4.4.", "The k-points can move a metal's low modes far: in our tests a denser mesh raised one by half in one metal, and made a large imaginary one real in another."], "caution": "Some of these results are doubtful; see the notes after them.", "structure": {"cell": {"a": 3.308, "b": 19.487, "c": 3.128}, "sites": [["Nb", "4c", 0, 0.0689, 0.25], ["Nb", "4c", 0, 0.7975, 0.25], ["B", "4c", 0, 0.3844, 0.25], ["B", "4c", 0, 0.477, 0.25], ["B", "4c", 0, 0.6652, 0.25]], "relaxed_in": "r²SCAN", "starting_structure": "a calculated one from the Materials Project"}, "values": {"highest_mode_slope_cm-1_per_GPa": 4.0, "highest_mode_gruneisen_parameter": 1.46, "least_gruneisen_parameter_of_modes_from_50_cm-1": 1.15, "modes": [{"frequency_cm-1": 158, "symmetry": "B1g", "allowed_in": "Raman", "gruneisen_parameter": 1.9, "slope_cm-1_per_GPa": 1.0, "kinetic_energy_and_motion": "Nb 92%"}, {"frequency_cm-1": 165, "symmetry": "B3g", "allowed_in": "Raman", "gruneisen_parameter": 1.4, "slope_cm-1_per_GPa": 0.8, "kinetic_energy_and_motion": "Nb 92%"}, {"frequency_cm-1": 166, "symmetry": "B1u", "allowed_in": "infrared", "gruneisen_parameter": 1.5, "slope_cm-1_per_GPa": 0.9, "kinetic_energy_and_motion": "Nb 95%"}, {"frequency_cm-1": 175, "symmetry": "B3u", "allowed_in": "infrared", "gruneisen_parameter": 1.69, "slope_cm-1_per_GPa": 1.0, "kinetic_energy_and_motion": "Nb 94%"}, {"frequency_cm-1": 218, "symmetry": "B3g", "allowed_in": "Raman", "gruneisen_parameter": 1.69, "slope_cm-1_per_GPa": 1.3, "kinetic_energy_and_motion": "Nb 98%"}, {"frequency_cm-1": 222, "symmetry": "B1g", "allowed_in": "Raman", "gruneisen_parameter": 1.92, "slope_cm-1_per_GPa": 1.5, "kinetic_energy_and_motion": "Nb 97%"}, {"frequency_cm-1": 227, "symmetry": "Ag", "allowed_in": "Raman", "gruneisen_parameter": 1.89, "slope_cm-1_per_GPa": 1.5, "kinetic_energy_and_motion": "Nb 98%"}, {"frequency_cm-1": 238, "symmetry": "B2u", "allowed_in": "infrared", "gruneisen_parameter": 1.55, "slope_cm-1_per_GPa": 1.3, "kinetic_energy_and_motion": "Nb 99%"}, {"frequency_cm-1": 270, "symmetry": "Ag", "allowed_in": "Raman", "gruneisen_parameter": 1.88, "slope_cm-1_per_GPa": 1.8, "kinetic_energy_and_motion": "Nb 99%"}, {"frequency_cm-1": 442, "symmetry": "B1u", "allowed_in": "infrared", "gruneisen_parameter": 1.65, "slope_cm-1_per_GPa": 2.5, "kinetic_energy_and_motion": "B 85%, Nb 15%"}, {"frequency_cm-1": 449, "symmetry": "B2u", "allowed_in": "infrared", "gruneisen_parameter": 1.74, "slope_cm-1_per_GPa": 2.7, "kinetic_energy_and_motion": "B 85%"}, {"frequency_cm-1": 472, "symmetry": "B3g", "allowed_in": "Raman", "gruneisen_parameter": 1.45, "slope_cm-1_per_GPa": 2.4, "kinetic_energy_and_motion": "B 91%"}, {"frequency_cm-1": 503, "symmetry": "Ag", "allowed_in": "Raman", "gruneisen_parameter": 1.64, "slope_cm-1_per_GPa": 2.9, "kinetic_energy_and_motion": "B 98%"}, {"frequency_cm-1": 505, "symmetry": "B3u", "allowed_in": "infrared", "gruneisen_parameter": 1.86, "slope_cm-1_per_GPa": 3.3, "kinetic_energy_and_motion": "B 87%"}, {"frequency_cm-1": 510, "symmetry": "B1u", "allowed_in": "infrared", "gruneisen_parameter": 1.15, "slope_cm-1_per_GPa": 2.0, "kinetic_energy_and_motion": "B 96%"}, {"frequency_cm-1": 518, "symmetry": "B1g", "allowed_in": "Raman", "gruneisen_parameter": 1.5, "slope_cm-1_per_GPa": 2.7, "kinetic_energy_and_motion": "B 97%"}, {"frequency_cm-1": 534, "symmetry": "B3u", "allowed_in": "infrared", "gruneisen_parameter": 1.48, "slope_cm-1_per_GPa": 2.8, "kinetic_energy_and_motion": "B 96%"}, {"frequency_cm-1": 543, "symmetry": "B1g", "allowed_in": "Raman", "gruneisen_parameter": 1.53, "slope_cm-1_per_GPa": 2.9, "kinetic_energy_and_motion": "B 94%"}, {"frequency_cm-1": 559, "symmetry": "B3u", "allowed_in": "infrared", "gruneisen_parameter": 1.44, "slope_cm-1_per_GPa": 2.8, "kinetic_energy_and_motion": "B 97%"}, {"frequency_cm-1": 562, "symmetry": "B1g", "allowed_in": "Raman", "gruneisen_parameter": 1.31, "slope_cm-1_per_GPa": 2.6, "kinetic_energy_and_motion": "B 98%"}, {"frequency_cm-1": 586, "symmetry": "B2u", "allowed_in": "infrared", "gruneisen_parameter": 1.4, "slope_cm-1_per_GPa": 2.9, "kinetic_energy_and_motion": "B 99%"}, {"frequency_cm-1": 660, "symmetry": "Ag", "allowed_in": "Raman", "gruneisen_parameter": 1.25, "slope_cm-1_per_GPa": 2.9, "kinetic_energy_and_motion": "B 100%; stretches B–B"}, {"frequency_cm-1": 699, "symmetry": "B3g", "allowed_in": "Raman", "gruneisen_parameter": 1.69, "slope_cm-1_per_GPa": 4.1, "kinetic_energy_and_motion": "B 99%; stretches B–B"}, {"frequency_cm-1": 706, "symmetry": "B1u", "allowed_in": "infrared", "gruneisen_parameter": 1.63, "slope_cm-1_per_GPa": 4.0, "kinetic_energy_and_motion": "B 99%; stretches B–B"}, {"frequency_cm-1": 755, "symmetry": "B2u", "allowed_in": "infrared", "gruneisen_parameter": 1.53, "slope_cm-1_per_GPa": 4.0, "kinetic_energy_and_motion": "B 99%; stretches B–B"}, {"frequency_cm-1": 764, "symmetry": "B3g", "allowed_in": "Raman", "gruneisen_parameter": 1.58, "slope_cm-1_per_GPa": 4.2, "kinetic_energy_and_motion": "B 100%; stretches B–B"}, {"frequency_cm-1": 778, "symmetry": "Ag", "allowed_in": "Raman", "gruneisen_parameter": 1.46, "slope_cm-1_per_GPa": 4.0, "kinetic_energy_and_motion": "B 100%; stretches B–B"}], "bulk_modulus_GPa": 286, "percent_change_of_axes_for_1_percent_of_volume": {"a": 0.37, "b": 0.33, "c": 0.31}}, "ground_state": {"method": "r²SCAN", "program": "dft", "energy_above_hull_meV_per_atom": 0, "magnetic_order": "none"}, "notes_on_the_results": {"notes": ["If it's really a metal, free electrons largely hide the infrared lines.", "A separate calculation of its harmonic spectrum, by frozen waves, found no imaginary mode at its own wavevectors."]}, "run_times": {"this_property": ["r²SCAN relaxation in a fixed cell, 6 runs (10 atoms, 864 k-points): from 7 s (3 steps) to 15 s (4 steps) on 16 vCPUs (AMD EPYC), summing to 64 s.", "r²SCAN DFPT Γ-point phonons with their ground state, 3 runs (10 atoms, 864 k-points): 7.8 to 8.7 min each on 16 vCPUs (AMD EPYC), summing to 25 min.", "Together these used 7.0 vCPU-hours."]}}